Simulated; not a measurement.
{"formula": "RbLa2CuSe3S", "space_group": "Cmcm", "property": "effective masses", "method": {"name": "r²SCAN+rVV10 without spin–orbit coupling or phonons, as the bare bands' conductivity masses, averaged over each edge's carriers at 300 K", "program": "The DFT code and BoltzTraP2 26.3.1", "known_error": "We have no test on bands as narrow as its holes', whose masses depend strongly on the functional, and whose real carriers often hop as small polarons, while in our tests the electrons' masses of 12 semiconductors were 8% off HSE06's."}, "notes": ["A carrier's mass is the harmonic mean over directions.", "The distance to the next band is the least at one k-point, among the states within 0.1 eV of the edge.", "Coordinates of k are in the reciprocal axes of the conventional cell.", "The remaining notes are on the crystal's structure and ground state.", "r²SCAN+rVV10 puts Cu's and Ag's filled d levels too high, so such a compound's gap is typically 0.6 to 1.1 eV too narrow, and can close."], "caution": "Some of these results are doubtful; see the notes after them.", "structure": {"cell": {"a": 4.246, "b": 14.645, "c": 14.548}, "sites": [["Rb", "4c", 0, 0.0968, 0.25], ["La", "8f", 0, 0.3645, 0.0651], ["Cu", "4c", 0, 0.8381, 0.25], ["Se", "4a", 0, 0, 0], ["Se", "8f", 0, 0.2664, 0.6173], ["S", "4c", 0, 0.4194, 0.25]], "relaxed_in": "r²SCAN+rVV10", "starting_structure": "a calculated one from the Open Quantum Materials Database"}, "values": {"electron_mass_mₑ": 0.67, "electron_masses_by_direction_mₑ": {"along a": 0.37, "along b": 0.84, "along c": 1.8}, "electron_density_of_states_mass_mₑ": 0.8, "effective_density_of_conduction_states_at_300_K_per_cm3": 1.8e+19, "conduction_bottom_at": "zone-boundary point k = (0, 1, 0)", "distance_to_the_next_conduction_band_eV": 0.0, "hole_mass_mₑ": 4.1, "hole_masses_by_direction_mₑ": {"along a": 1.8, "along c": 8.4, "along b": 27}, "hole_density_of_states_mass_mₑ": 6.2, "effective_density_of_valence_states_at_300_K_per_cm3": 3.8e+20, "valence_top_at": "Γ", "distance_to_the_next_valence_band_eV": 0.0}, "ground_state": {"method": "r²SCAN+rVV10", "program": "dft", "energy_above_hull_meV_per_atom": 19, "magnetic_order": "none"}, "notes_on_the_results": {"notes": ["HSE06 puts the valence top at zone-boundary point k = (0, 1, 0), so the holes' masses may differ from these."]}, "run_times": {"this_property": ["r²SCAN+rVV10 single point with band energies, 6 runs (16 atoms, 24 k-points): from 14 s (bands at 40 k-points) to 78 s (bands at 320 k-points) on 16 vCPUs (Intel Xeon), summing to 4.7 min.", "BoltzTraP2, band interpolation and Boltzmann transport (16 atoms, 7 bands, 489 irreducible k-points): 16 s on 4 vCPUs (AMD EPYC).", "Together these used 76 vCPU-minutes."]}}